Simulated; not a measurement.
{"formula": "CaGe4O9", "space_group": "C2", "property": "point defect", "of": {"defect": "Ca vacancy"}, "method": {"name": "r²SCAN supercell at one k-point, searched from several starting structures in PBEsol, corrected for its size, and set against HSE06's band edges", "program": "VASP 6.6.1, with our DFT code for the band edges and the permittivity, and pydefect 0.10.1 for the correction", "known_error": "This sort of defect wasn't checked systematically, but donors' levels deeper than 0.1 eV were 0.4 eV from measured ones on average, and anion vacancies' 0.6 eV, and localised holes were up to 0.8 eV too deep; formation energies were 0.5 eV off for Schottky and Frenkel pairs, nearly all in halides, and a like calculation of neutral oxygen vacancies was 0.8 eV off."}, "notes": ["Charges from +4 to −2 were calculated, in a supercell of 70 atoms whose images lie 10.1 Å apart. There, at one mean-value k-point, away from Γ, VASP relaxed 40 defect structures with PBEsol, and then, with r²SCAN, the best at each charge that the defect held. A relaxation stops, often at its first step in the second functional, once it is predicted to gain under 4 meV more in the first or 8 meV in the second, and that gain is counted. One that runs out of steps may have up to 50 meV left. The size correction (after Kumagai and Oba) uses a static permittivity of 11.2 to 12.0 by axis.", "The remaining notes are on the crystal's structure and ground state.", "The gap in r²SCAN is typically 20 to 30% too narrow, by our tests."], "caution": "Some of these results are doubtful; see the notes after them.", "values": {"host_band_gap_eV": 5.17, "stable_charges": null, "transition_levels": [{"charges": "+2/+1", "above_valence_band_eV": 0.92, "below_conduction_band_eV": 4.25}, {"charges": "+1/0", "above_valence_band_eV": null, "below_conduction_band_eV": null}, {"charges": "0/-1", "above_valence_band_eV": null, "below_conduction_band_eV": null}, {"charges": "-1/-2", "above_valence_band_eV": 1.98, "below_conduction_band_eV": 3.19, "kind": "hole localised at the defect"}], "formation_energy_with_fermi_level_at_valence_band_top_eV": {"+2": 3.37, "+1": 4.29, "0": null, "-1": 6.14, "-2": 8.12}, "formation_energy_with_fermi_level_in_mid_gap_eV": 2.95, "growth_for_these_energies": {"favours_the_defect": "most", "chemical_potentials_from_elements_at_0_K_eV": {"Ca": -6.27}, "in_equilibrium_with": ["the phases into which the crystal would decompose, in its place", "O₂ gas at 1000 K and 1 bar", "solid GeO₂ from the Materials Project", "solid CaGe₂O₅ from the Materials Project"]}, "opposite_growth": {"chemical_potentials_from_elements_at_0_K_eV": {"Ca": -4.64}, "in_equilibrium_with": ["the phases into which the crystal would decompose, in its place", "elemental Ge", "solid GeO₂ from the Materials Project", "solid CaGe₂O₅ from the Materials Project"], "adds_to_formation_energy_eV": 1.63}, "unpaired_electrons": {"+2": 2, "+1": 1, "0": 0, "-1": 1, "-2": 0}, "capture_of_a_carrier": {"charge_before": -1, "captures": "electron", "zero_phonon_line_eV": 3.19, "relaxation_energy_eV": 1.36, "mean_phonon_energy_meV": 61, "huang_rhys_factor": 22.4, "classical_barrier_to_nonradiative_capture_eV": 0.62, "emission_peak_if_radiative_eV": 1.83, "emission_width_at_300_K_eV": 0.74}}, "structure": {"cell": {"a": 7.208, "b": 11.119, "c": 4.715, "beta": 116.13}, "sites": [["Ca", "2a", 0, 0, 0], ["Ge", "2a", 0, 0.6865, 0], ["Ge", "2b", 0, 0.5105, 0.5], ["Ge", "4c", 0.2249, 0.286, 0.3173], ["O", "2a", 0, 0.2295, 0], ["O", "4c", 0.1051, 0.8168, 0.8467], ["O", "4c", 0.1441, 0.5718, 0.8755], ["O", "4c", 0.2017, 0.4211, 0.4918], ["O", "4c", 0.2218, 0.6731, 0.4023]], "relaxed_in": "r²SCAN", "starting_structure": "a calculated one from the Open Quantum Materials Database"}, "ground_state": {"method": "r²SCAN", "program": "our DFT code", "energy_above_hull_meV_per_atom": 27, "magnetic_order": "none"}, "notes_on_the_results": {"notes": ["Aligned by the mean electrostatic potential, HSE06's valence-band top lies 0.84 eV below r²SCAN's, and its conduction-band bottom 0.33 eV above r²SCAN's, whose gap is 4.00 eV with the supercell's settings. Unless it is said below, a deep level stays put while those edges move, so its depth changes by that edge's shift.", "The charges' crossing (+1/−2) lies 1.28 eV above the valence-band top. At the level (−1/−2) the hole is localised on a single O (one with 2 Ge neighbours). Its energy is taken from the orbital that it empties, in the distorted cell with that orbital filled, since r²SCAN would spread it out, and moves with the valence-band top from r²SCAN to HSE06.", "At a charge of −2, its 7 nearest O (at first 2.39 to 2.57 Å away) move about 0.15 Å outwards. At a charge of +1, with one unpaired electron and 87% of the atoms' spin on two O, one O atom nearby moves 1.2 Å, and then has 1 O at 1.33 Å, while one other O atom moves 0.9 Å. At a charge of +2, with two unpaired electrons and 76% of the atoms' spin on two O, one O atom nearby moves 1.4 Å towards the site, and then has 1 O at 1.28 Å, while one other O atom moves 0.8 Å. At a charge of −1 the defect has the localised hole. 78% of its orbital is on one O, with 7% on another O nearby. The first O's 2 bonds to Ge, of 1.74 to 1.85 Å, lengthen by between 0.08 and 0.13 Å. The O moves 0.34 Å relative to those neighbours. Another bond of 2.41 Å, between one Ge and one O, shortens by 0.30 Å.", "These energies put the crystal 27 meV per atom above its competing phases of other formulas, which is within the functional's error, so it is taken as level with them, which narrows the chemical potentials' range or fixes them.", "At a charge of −1 the defect can capture an electron from the conduction-band bottom, which frees 3.19 eV. The atoms then move, by 3.0 amu^½ Å in mass-weighted distance, and give 1.36 eV to phonons, so the emission peaks at 1.83 eV. Of that relaxation, 0.40 eV is the correction for the cell's size, mostly for the ions' polarisation beyond it. The motion and its forces are only those within the cell. By the forces that set off that motion, the phonons' mean energy is 61 meV, and so the Huang–Rhys factor is 22. That makes the band 0.68 eV wide at half its height in the cold, and 0.74 eV at 300 K. The two states' parabolas cross 0.62 eV up, which is the classical barrier to capture without light. Any error in HSE06's gap passes into these energies. Stiff modes rule the phonons' mean energy, so the Huang–Rhys factor is a lower bound. The electron is taken from its band's edge, though by this method it first traps itself in this crystal, by perhaps 0.19 eV, which would lower the zero-phonon line by as much. In our tests in GaN, this method's emission peaks were 0.15 to 0.9 eV too low.", "At a charge of +4, +2 and 0 at least one starting structure didn't settle, or rearranged the whole cell, and is left out. At a charge of 0 or above, the vacancy's holes can bond the anions around it in many ways. So further starting structures brought those anions together, or moved one towards the empty site. The most promising new structures, if any, were also relaxed in r²SCAN, and count where it finds them clearly lower. A still lower one isn't ruled out.", "These further numbers aren't settled. A state at a charge of +3 isn't counted, since this method can't put a further, loosely held hole on the same footing as the trapped first one. If it is counted, then by r²SCAN's own states, at +3, +2, +1, 0, −1 and −2, without the trapped one, (+3/+2) lies 0.73 eV above the valence-band top.", "The closed shell at a charge of 0 came out unstable beside a stable open one, from whose structure it wasn't started. So a lower form or spin of it may have been missed, and its energy and levels aren't settled. With the Fermi level at the valence-band top, Ge on Ca's site and a distant vacancy of Ge together cost 4.8 eV less, so there this vacancy may turn into such a pair. By this method a hole also traps itself in the perfect crystal, by 1.00 eV, so no more than the rest of its depth binds it to the defect.", "These numbers aren't settled, and are only for information. The charges that came out stable are +2, +1, −1 and −2. With the Fermi level at the valence-band top, the formation energy came out at 5.92 eV at a charge of 0. Counted from the valence-band top, the runs put the level (+1/−1) at 0.93 eV.", "O₂ is taken as no richer than at 1000 K and 1 bar, and all else is at 0 K. With the Fermi level less than 1.11 eV below the conduction-band bottom its energy is below zero, so it would form until it had pushed the Fermi level back.", "By this method, the last hole at a charge of +2 is bound hardly more deeply, if at all, than one that traps itself in the perfect crystal, which gains 1.00 eV with its self-interaction avoided. So it may belong or pass to the host, and that charge may not be stable. Its structure at a charge of 0 isn't described here, and may differ by bonds that are broken or made. Each charge's spin was chosen at a k-point that splits degenerate levels, and in PBEsol unless another came close there, so a higher one may be the true one. Only the nearest neighbours are listed, so longer bonds may be left out. HSE06 often makes so wide a gap too narrow, by a few tenths of an eV or, in the widest, by over 2 eV, so levels may lie further from one edge or both than is given, and one just inside the true gap may be missed. The edges' error also passes into the formation energies of charged states, and of those with a shallow or localised carrier."]}, "run_times": {"this_property": ["Our DFT code, r²SCAN single point (14 atoms, 60 k-points): 13 s on 4 vCPUs (AMD EPYC).", "Our DFT code, HSE06 single point with band energies (14 atoms, 36 k-points, bands at 3 k-points): 48 s on 16 vCPUs (AMD EPYC).", "Our DFT code, r²SCAN single point with band energies (14 atoms, 105 k-points, bands at 4 k-points): 20 s on 4 vCPUs (AMD EPYC).", "Our DFT code, r²SCAN DFPT Γ-point phonons, permittivity and Born charges with their ground state (14 atoms, 60 k-points, further k-points of its own for the field's response): 36 s on 16 vCPUs (AMD EPYC).", "pydefect, finite-size charge corrections, 43 runs: 2 to 4 s each on 4 vCPUs (AMD EPYC), summing to 1.7 min.", "Its runs, timed or not, include those on the perfect crystal, and any on an element, but not those behind its hull of competing phases."]}}